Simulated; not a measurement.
{"material": "amorphous GeO₂ on InAs", "family": "amorphous insulators on silicon, germanium and other cubic channels", "design": {"channel": "InAs", "host": "Ge", "guest": null, "share": 0.4, "nitrogen": 0}, "what": "one periodic stack of amorphous GeO₂ and InAs(001), with two interfaces", "formula": "In48As40Ge57O126", "method": "A stack is periodic, with two abrupt interfaces on InAs(001), and has no native oxide, interlayer, hydrogen or fixed charge. Both of the channel's faces end in In. The insulator has just enough extra anions to take the electrons of the faces' cut bonds. The insulator was melted and quenched between the faces by the learned potential PET-MAD, with every mass set to 25 u, under restraints that keep the channel whole, its back bonds free of anions, the anions apart and the film unpolarised. Then r²SCAN relaxed it for up to about eight steps at one k-point, with the channel's inner planes held, and lined up the two sides by the potentials at their atoms. The insulator's edges are medians over 6 cells of the glass alone, which PET-MAD quenched and r²SCAN relaxed. They are from PBE0 with 1/ε∞ of exact exchange, in one snapshot of PET-MAD's zero-point and 300 K vibrations. The channel's edges are HSE06's at r²SCAN's lattice, with the valence edge raised as spin–orbit coupling raises r²SCAN's. The code is our DFT code, but for the channel's lattice and spin–orbit shift and the glass's ε∞, which are VASP's.", "check_against_measurements": {"summary": "This method failed its check, against internal photoemission from one group on 12 channels and photoemission from seven groups on silicon. Between channels, a change in the insulator's conduction edge over the channel's valence edge was 0.68 eV off (root mean square), where 0.5 was allowed and predicting no change gives 0.70. A change of insulator was 0.69 eV off for electrons, against 0.64, and 0.87 for holes, against 0.92. Without silica, both were about twice as far off as predicting no change. Against internal photoemission, the conduction edges of insulators other than silica lay 0.5 eV too low on silicon, on average, and 0.5 eV too high on germanium. Barriers for holes were 0.7 eV too high on average, and Al₂O₃'s and HfO₂'s on silicon 0.9 to 2.3 eV too high. Nine of the alloy channels weren't compared, SiGe among them. The channel's gap, which the barrier for electrons subtracts, is unchecked, as are the density, the permittivity and the bonds.", "properties": {}}, "caveats": ["The potential feels no long-range field, and it sets where the ions near the interface end up, and so the interface's dipole. Melting eight pairs again in r²SCAN moved their mean barriers by up to 0.7 eV, and the standard errors leave that out.", "A stack has a gap if r²SCAN gives it over 0.3 eV at its one k-point. The others are averaged in, and the mean is unsound if they are the majority.", "By our own rule, a cell is partly crystallised if its cations' strongest Bragg peak is over half a perfect crystal's. Glassy ones have 0.15 to 0.4 of it, and some lie between.", "The hybrid's gaps of these glasses can miss those of real films by about 2 eV either way. Silica's is 9.9 eV against a measured 8.9 (Afanas'ev and Stesmans, 2000)."], "this_stack": {"electron_barrier_ev": 3.053, "hole_barrier_ev": 3.356, "r2scan_gap_at_one_k_point_ev": 0.163}, "mean_of_all_stacks": {"electron_barrier_ev": 2.138, "hole_barrier_ev": 4.271, "percent_with_a_gap": 90.0}, "partly_crystallised": false, "strongest_bragg_peak_of_the_cations": 0.172, "mean_atom_of_the_channel_faces": {"bonds_to_insulator_anions": 2.875, "bonds_to_insulator_cations": 0.25, "bonds_along_the_face": 0.0, "share_with_under_four_bonds": 0.0}, "largest_force_left_ev_angstrom": 0.042, "quench_ps": 14.4, "structure_from_learned_potential": {"lattice_angstrom": [[12.219, 0.0, 0.0], [0.0, 12.219, 0.0], [0.0, 0.0, 35.378]], "sites_fractional": [["In", 0.9902, 0.0258, 0.4302], ["In", 0.2338, 0.2459, 0.4189], ["In", 0.0439, 0.5481, 0.4405], ["In", 0.2467, 0.7857, 0.4354], ["In", 0.4864, 0.0248, 0.445], ["In", 0.7718, 0.2196, 0.4384], ["In", 0.5122, 0.523, 0.4288], ["In", 0.7633, 0.7806, 0.432], ["As", 0.1161, 0.3934, 0.3871], ["As", 0.3867, 0.1259, 0.3871], ["As", 0.1213, 0.8902, 0.3859], ["As", 0.3672, 0.6382, 0.3884], ["As", 0.6407, 0.3758, 0.3959], ["As", 0.873, 0.1323, 0.381], ["As", 0.6215, 0.8932, 0.3911], ["As", 0.8859, 0.6352, 0.3936], ["In", 0.0065, 0.26, 0.3435], ["In", 0.2566, 0.0024, 0.3451], ["In", 0.0034, 0.7536, 0.3462], ["In", 0.2544, 0.5051, 0.3451], ["In", 0.5119, 0.2596, 0.3475], ["In", 0.745, 0.9956, 0.3439], ["In", 0.507, 0.7561, 0.3476], ["In", 0.7583, 0.5048, 0.3491], ["As", 0.125, 0.125, 0.3022], ["As", 0.375, 0.375, 0.3022], ["As", 0.125, 0.625, 0.3022], ["As", 0.375, 0.875, 0.3022], ["As", 0.625, 0.125, 0.3022], ["As", 0.875, 0.375, 0.3022], ["As", 0.625, 0.625, 0.3022], ["As", 0.875, 0.875, 0.3022], ["In", 0.0, 0.0, 0.259], ["In", 0.25, 0.25, 0.259], ["In", 0.0, 0.5, 0.259], ["In", 0.25, 0.75, 0.259], ["In", 0.5, 0.0, 0.259], ["In", 0.75, 0.25, 0.259], ["In", 0.5, 0.5, 0.259], ["In", 0.75, 0.75, 0.259], ["As", 0.125, 0.375, 0.2159], ["As", 0.375, 0.125, 0.2159], ["As", 0.125, 0.875, 0.2159], ["As", 0.375, 0.625, 0.2159], ["As", 0.625, 0.375, 0.2159], ["As", 0.875, 0.125, 0.2159], ["As", 0.625, 0.875, 0.2159], ["As", 0.875, 0.625, 0.2159], ["In", 0.0, 0.25, 0.1727], ["In", 0.25, 0.0, 0.1727], ["In", 0.0, 0.75, 0.1727], ["In", 0.25, 0.5, 0.1727], ["In", 0.5, 0.25, 0.1727], ["In", 0.75, 0.0, 0.1727], ["In", 0.5, 0.75, 0.1727], ["In", 0.75, 0.5, 0.1727], ["As", 0.125, 0.125, 0.1295], ["As", 0.375, 0.375, 0.1295], ["As", 0.125, 0.625, 0.1295], ["As", 0.375, 0.875, 0.1295], ["As", 0.625, 0.125, 0.1295], ["As", 0.875, 0.375, 0.1295], ["As", 0.625, 0.625, 0.1295], ["As", 0.875, 0.875, 0.1295], ["In", 0.9975, 0.0026, 0.0899], ["In", 0.2559, 0.2448, 0.085], ["In", 0.9947, 0.5042, 0.0878], ["In", 0.2455, 0.7561, 0.0869], ["In", 0.4913, 0.005, 0.0857], ["In", 0.7428, 0.2614, 0.0869], ["In", 0.5046, 0.5002, 0.0847], ["In", 0.7406, 0.7538, 0.0845], ["As", 0.1105, 0.3633, 0.0476], ["As", 0.37, 0.1171, 0.0375], ["As", 0.1187, 0.8867, 0.046], ["As", 0.3786, 0.6379, 0.0452], ["As", 0.6432, 0.3943, 0.0404], ["As", 0.8749, 0.1286, 0.0499], ["As", 0.6004, 0.8701, 0.0409], ["As", 0.8818, 0.6386, 0.0434], ["In", 0.0037, 0.22, 0.9993], ["In", 0.2216, 0.9848, 0.9901], ["In", 0.0065, 0.7667, 0.9975], ["In", 0.2229, 0.5203, 0.018], ["In", 0.5155, 0.2528, 0.007], ["In", 0.733, 0.012, 0.0126], ["In", 0.4705, 0.7578, 0.9881], ["In", 0.8291, 0.4852, 0.9954], ["O", 0.3791, 0.8724, 0.8784], ["O", 0.5256, 0.2512, 0.8949], ["O", 0.9692, 0.0551, 0.8536], ["Ge", 0.2023, 0.0291, 0.4777], ["Ge", 0.5114, 0.7511, 0.4816], ["O", 0.2116, 0.5416, 0.4555], ["O", 0.1488, 0.8517, 0.9574], ["Ge", 0.0638, 0.4869, 0.6828], ["Ge", 0.0314, 0.462, 0.7904], ["O", 0.1411, 0.3116, 0.5888], ["O", 0.9878, 0.3934, 0.8316], ["Ge", 0.1512, 0.1874, 0.9244], ["Ge", 0.6065, 0.7883, 0.5645], ["Ge", 0.356, 0.7819, 0.6869], ["O", 0.9865, 0.371, 0.6975], ["O", 0.6232, 0.9975, 0.6847], ["Ge", 0.7692, 0.7623, 0.8404], ["O", 0.6392, 0.4706, 0.7798], ["O", 0.0913, 0.458, 0.8959], ["O", 0.9178, 0.5181, 0.7688], ["O", 0.9681, 0.2283, 0.5433], ["O", 0.5667, 0.3363, 0.4967], ["Ge", 0.9081, 0.489, 0.5122], ["Ge", 0.2828, 0.5468, 0.7256], ["Ge", 0.3187, 0.289, 0.7271], ["Ge", 0.4525, 0.2633, 0.653], ["Ge", 0.23, 0.3692, 0.6231], ["O", 0.5989, 0.4245, 0.9369], ["Ge", 0.0664, 0.9852, 0.8819], ["O", 0.3241, 0.6213, 0.8506], ["O", 0.6548, 0.4234, 0.8579], ["Ge", 0.0737, 0.4343, 0.9435], ["O", 0.5771, 0.6247, 0.9821], ["Ge", 0.7735, 0.2219, 0.9561], ["O", 0.194, 0.2236, 0.7171], ["O", 0.5464, 0.1644, 0.6374], ["O", 0.0827, 0.9572, 0.4898], ["Ge", 0.2046, 0.7241, 0.9502], ["O", 0.1756, 0.0539, 0.9035], ["O", 0.8095, 0.0117, 0.7326], ["O", 0.5769, 0.6418, 0.9024], ["Ge", 0.6654, 0.1049, 0.6551], ["Ge", 0.241, 0.6236, 0.8095], ["Ge", 0.6327, 0.3433, 0.8974], ["O", 0.9017, 0.6149, 0.5954], ["Ge", 0.3372, 0.3172, 0.82], ["O", 0.728, 0.0544, 0.614], ["O", 0.7117, 0.4803, 0.6165], ["Ge", 0.8929, 0.6175, 0.7339], ["Ge", 0.6864, 0.1621, 0.7894], ["Ge", 0.5689, 0.4767, 0.6124], ["O", 0.5934, 0.254, 0.8086], ["Ge", 0.0142, 0.3408, 0.57], ["O", 0.6182, 0.9293, 0.556], ["O", 0.636, 0.8493, 0.7452], ["O", 0.5269, 0.3835, 0.646], ["O", 0.9192, 0.751, 0.7524], ["O", 0.5202, 0.8874, 0.4738], ["O", 0.6061, 0.0693, 0.7637], ["O", 0.9177, 0.3787, 0.6047], ["O", 0.0224, 0.9156, 0.699], ["Ge", 0.0309, 0.6516, 0.6129], ["O", 0.1301, 0.7504, 0.7194], ["Ge", 0.8679, 0.9886, 0.936], ["O", 0.8906, 0.6285, 0.5015], ["Ge", 0.6927, 0.0468, 0.5665], ["O", 0.101, 0.7299, 0.4675], ["Ge", 0.111, 0.8219, 0.6755], ["O", 0.8434, 0.317, 0.9841], ["O", 0.3985, 0.8399, 0.73], ["Ge", 0.1755, 0.8836, 0.8115], ["O", 0.8424, 0.6826, 0.8737], ["Ge", 0.8376, 0.151, 0.7217], ["Ge", 0.6218, 0.7792, 0.9055], ["O", 0.3626, 0.9031, 0.9672], ["O", 0.2475, 0.8518, 0.6642], ["O", 0.1075, 0.574, 0.8087], ["O", 0.421, 0.2254, 0.6996], ["O", 0.9191, 0.8721, 0.4481], ["O", 0.3185, 0.569, 0.7731], ["O", 0.0343, 0.7767, 0.6368], ["Ge", 0.3049, 0.6005, 0.8984], ["Ge", 0.0982, 0.3582, 0.8599], ["Ge", 0.82, 0.7408, 0.5225], ["O", 0.978, 0.1642, 0.7245], ["O", 0.2801, 0.2551, 0.9262], ["O", 0.4213, 0.073, 0.9185], ["Ge", 0.5821, 0.395, 0.8157], ["O", 0.1292, 0.6616, 0.5766], ["Ge", 0.4733, 0.4068, 0.5251], ["O", 0.8844, 0.1287, 0.9507], ["Ge", 0.4146, 0.9313, 0.9219], ["O", 0.7577, 0.2499, 0.4994], ["Ge", 0.2601, 0.6049, 0.5811], ["Ge", 0.8317, 0.4883, 0.5915], ["O", 0.5299, 0.7196, 0.5291], ["O", 0.5226, 0.5985, 0.631], ["O", 0.1426, 0.1132, 0.4423], ["O", 0.7722, 0.5626, 0.9418], ["O", 0.3606, 0.7106, 0.477], ["O", 0.2196, 0.3884, 0.8342], ["O", 0.7536, 0.1043, 0.8281], ["O", 0.7314, 0.7882, 0.4883], ["O", 0.7404, 0.7314, 0.5635], ["Ge", 0.3273, 0.3792, 0.9437], ["O", 0.4795, 0.844, 0.8056], ["O", 0.0734, 0.9175, 0.7791], ["Ge", 0.4469, 0.1468, 0.8762], ["O", 0.7769, 0.9964, 0.8972], ["O", 0.3433, 0.2617, 0.775], ["Ge", 0.3423, 0.2144, 0.5049], ["O", 0.1563, 0.6615, 0.9919], ["O", 0.5297, 0.4704, 0.5642], ["O", 0.1191, 0.8748, 0.8568], ["O", 0.2455, 0.1118, 0.5153], ["O", 0.8161, 0.0515, 0.5406], ["O", 0.0562, 0.2911, 0.9477], ["O", 0.3016, 0.9432, 0.4586], ["O", 0.4435, 0.4127, 0.8256], ["Ge", 0.8335, 0.0083, 0.8507], ["O", 0.9524, 0.5889, 0.6907], ["O", 0.7654, 0.1822, 0.6795], ["O", 0.4971, 0.0448, 0.8454], ["O", 0.842, 0.9247, 0.9785], ["O", 0.2112, 0.4536, 0.9619], ["O", 0.1753, 0.3871, 0.6674], ["O", 0.3496, 0.6921, 0.9392], ["Ge", 0.6048, 0.1969, 0.5017], ["O", 0.4611, 0.1365, 0.494], ["O", 0.5807, 0.6668, 0.4493], ["O", 0.736, 0.6713, 0.8057], ["O", 0.9361, 0.4381, 0.4676], ["O", 0.2953, 0.489, 0.607], ["O", 0.0952, 0.2292, 0.8792], ["O", 0.9863, 0.9317, 0.9185], ["O", 0.9896, 0.4983, 0.9742], ["O", 0.3484, 0.7116, 0.593], ["O", 0.7985, 0.4638, 0.5432], ["Ge", 0.6221, 0.5644, 0.9415], ["O", 0.6144, 0.1566, 0.5495], ["O", 0.3648, 0.4725, 0.9077], ["O", 0.4122, 0.3674, 0.9815], ["O", 0.5375, 0.8588, 0.9344], ["O", 0.9404, 0.821, 0.5273], ["O", 0.6473, 0.8198, 0.8598], ["O", 0.1715, 0.6481, 0.9093], ["O", 0.0251, 0.4548, 0.5395], ["O", 0.3336, 0.2688, 0.6257], ["O", 0.8392, 0.8808, 0.827], ["Ge", 0.8679, 0.1646, 0.516], ["O", 0.4327, 0.4979, 0.4862], ["O", 0.7495, 0.2709, 0.9107], ["O", 0.4638, 0.8011, 0.6551], ["O", 0.2357, 0.7622, 0.7983], ["O", 0.5343, 0.6616, 0.7607], ["O", 0.1415, 0.5287, 0.7233], ["Ge", 0.4797, 0.7245, 0.6137], ["O", 0.2852, 0.9776, 0.8133], ["O", 0.0904, 0.3478, 0.7681], ["O", 0.3308, 0.6417, 0.6926], ["Ge", 0.4092, 0.9356, 0.8335], ["O", 0.6348, 0.1263, 0.4583], ["Ge", 0.6651, 0.608, 0.7689], ["O", 0.3033, 0.2964, 0.4677], ["Ge", 0.6691, 0.9804, 0.731], ["Ge", 0.8415, 0.6859, 0.9232], ["Ge", 0.0635, 0.2799, 0.725], ["O", 0.0873, 0.5434, 0.6374], ["Ge", 0.0112, 0.831, 0.4845], ["O", 0.3406, 0.2064, 0.8515], ["Ge", 0.5065, 0.8016, 0.7595], ["O", 0.2842, 0.5526, 0.5357], ["O", 0.6638, 0.1543, 0.9793], ["Ge", 0.0294, 0.836, 0.7414], ["O", 0.9085, 0.132, 0.4698], ["O", 0.738, 0.7812, 0.9341], ["Ge", 0.3067, 0.5773, 0.4889], ["O", 0.7784, 0.2278, 0.759], ["O", 0.7493, 0.6127, 0.7295], ["O", 0.3762, 0.3099, 0.5403], ["O", 0.352, 0.425, 0.7163], ["O", 0.9608, 0.7107, 0.9453], ["O", 0.1326, 0.1215, 0.9719]]}, "structure_after_r2scan": {"lattice_angstrom": [[12.219, 0.0, 0.0], [0.0, 12.219, 0.0], [0.0, 0.0, 35.378]], "sites_fractional": [["In", 0.9892, 0.0176, 0.4297], ["In", 0.2309, 0.2435, 0.4201], ["In", 0.0445, 0.553, 0.4436], ["In", 0.2487, 0.7774, 0.4365], ["In", 0.4779, 0.0197, 0.4471], ["In", 0.7691, 0.2066, 0.4385], ["In", 0.5142, 0.5155, 0.4294], ["In", 0.7588, 0.7723, 0.4336], ["As", 0.114, 0.3929, 0.3886], ["As", 0.386, 0.1235, 0.3877], ["As", 0.1238, 0.8822, 0.3863], ["As", 0.3698, 0.6335, 0.3887], ["As", 0.6415, 0.3695, 0.3962], ["As", 0.8738, 0.1279, 0.3801], ["As", 0.6223, 0.8867, 0.3908], ["As", 0.884, 0.6295, 0.3939], ["In", 0.0067, 0.2603, 0.3444], ["In", 0.2548, 0.0018, 0.3458], ["In", 0.9994, 0.7501, 0.3468], ["In", 0.2518, 0.5029, 0.346], ["In", 0.5103, 0.2582, 0.348], ["In", 0.743, 0.9935, 0.3441], ["In", 0.5044, 0.7546, 0.3476], ["In", 0.756, 0.5019, 0.3497], ["As", 0.125, 0.125, 0.3022], ["As", 0.375, 0.375, 0.3022], ["As", 0.125, 0.625, 0.3022], ["As", 0.375, 0.875, 0.3022], ["As", 0.625, 0.125, 0.3022], ["As", 0.875, 0.375, 0.3022], ["As", 0.625, 0.625, 0.3022], ["As", 0.875, 0.875, 0.3022], ["In", 0.0, 0.0, 0.259], ["In", 0.25, 0.25, 0.259], ["In", 0.0, 0.5, 0.259], ["In", 0.25, 0.75, 0.259], ["In", 0.5, 0.0, 0.259], ["In", 0.75, 0.25, 0.259], ["In", 0.5, 0.5, 0.259], ["In", 0.75, 0.75, 0.259], ["As", 0.125, 0.375, 0.2159], ["As", 0.375, 0.125, 0.2159], ["As", 0.125, 0.875, 0.2159], ["As", 0.375, 0.625, 0.2159], ["As", 0.625, 0.375, 0.2159], ["As", 0.875, 0.125, 0.2159], ["As", 0.625, 0.875, 0.2159], ["As", 0.875, 0.625, 0.2159], ["In", 0.0, 0.25, 0.1727], ["In", 0.25, 0.0, 0.1727], ["In", 0.0, 0.75, 0.1727], ["In", 0.25, 0.5, 0.1727], ["In", 0.5, 0.25, 0.1727], ["In", 0.75, 0.0, 0.1727], ["In", 0.5, 0.75, 0.1727], ["In", 0.75, 0.5, 0.1727], ["As", 0.125, 0.125, 0.1295], ["As", 0.375, 0.375, 0.1295], ["As", 0.125, 0.625, 0.1295], ["As", 0.375, 0.875, 0.1295], ["As", 0.625, 0.125, 0.1295], ["As", 0.875, 0.375, 0.1295], ["As", 0.625, 0.625, 0.1295], ["As", 0.875, 0.875, 0.1295], ["In", 0.9997, 0.0003, 0.0893], ["In", 0.2569, 0.2427, 0.0844], ["In", 0.9953, 0.5028, 0.0869], ["In", 0.2473, 0.7533, 0.0861], ["In", 0.4923, 0.0025, 0.0845], ["In", 0.7435, 0.2595, 0.0863], ["In", 0.5058, 0.4985, 0.0841], ["In", 0.7421, 0.751, 0.0836], ["As", 0.1052, 0.3543, 0.047], ["As", 0.3663, 0.1109, 0.0365], ["As", 0.115, 0.8778, 0.0452], ["As", 0.3745, 0.6298, 0.0439], ["As", 0.6423, 0.3905, 0.039], ["As", 0.8714, 0.122, 0.0493], ["As", 0.5959, 0.8602, 0.0399], ["As", 0.8786, 0.6312, 0.0415], ["In", 0.9983, 0.2108, 0.9979], ["In", 0.2146, 0.9707, 0.988], ["In", 0.9991, 0.761, 0.9952], ["In", 0.2195, 0.5083, 0.0167], ["In", 0.5136, 0.2458, 0.0066], ["In", 0.729, 0.0035, 0.0126], ["In", 0.4639, 0.7439, 0.9862], ["In", 0.8251, 0.4743, 0.9937], ["O", 0.3705, 0.8534, 0.8764], ["O", 0.5202, 0.2314, 0.8938], ["O", 0.9633, 0.0352, 0.8532], ["Ge", 0.2007, 0.0236, 0.4773], ["Ge", 0.5149, 0.7435, 0.4817], ["O", 0.2156, 0.5416, 0.4542], ["O", 0.141, 0.8357, 0.9563], ["Ge", 0.0608, 0.46, 0.6813], ["Ge", 0.0239, 0.4363, 0.7883], ["O", 0.1391, 0.2934, 0.5879], ["O", 0.9818, 0.3691, 0.8301], ["Ge", 0.1468, 0.1719, 0.9238], ["Ge", 0.6035, 0.7815, 0.5649], ["Ge", 0.3461, 0.7571, 0.6856], ["O", 0.9856, 0.3411, 0.6941], ["O", 0.6091, 0.9879, 0.6836], ["Ge", 0.7614, 0.7417, 0.8385], ["O", 0.6334, 0.449, 0.778], ["O", 0.098, 0.4372, 0.8929], ["O", 0.9088, 0.4899, 0.7668], ["O", 0.9724, 0.2144, 0.5398], ["O", 0.5657, 0.3283, 0.4974], ["Ge", 0.9077, 0.4807, 0.513], ["Ge", 0.2758, 0.5241, 0.7246], ["Ge", 0.3129, 0.2646, 0.7254], ["Ge", 0.4482, 0.2499, 0.6513], ["Ge", 0.2289, 0.3515, 0.6217], ["O", 0.5896, 0.4064, 0.9357], ["Ge", 0.0611, 0.9689, 0.8824], ["O", 0.3114, 0.5973, 0.8495], ["O", 0.6437, 0.4074, 0.8565], ["Ge", 0.0693, 0.4206, 0.9405], ["O", 0.5669, 0.6078, 0.9807], ["Ge", 0.7676, 0.2108, 0.9551], ["O", 0.1891, 0.198, 0.7148], ["O", 0.5503, 0.1612, 0.635], ["O", 0.0825, 0.9482, 0.4882], ["Ge", 0.1953, 0.7071, 0.9493], ["O", 0.1714, 0.036, 0.9041], ["O", 0.7983, 0.9886, 0.7309], ["O", 0.568, 0.6236, 0.901], ["Ge", 0.6611, 0.091, 0.6542], ["Ge", 0.2303, 0.6025, 0.8082], ["Ge", 0.6247, 0.3265, 0.8959], ["O", 0.8938, 0.5918, 0.5948], ["Ge", 0.3308, 0.2924, 0.817], ["O", 0.7229, 0.0355, 0.6139], ["O", 0.7074, 0.4465, 0.6161], ["Ge", 0.8865, 0.5905, 0.7321], ["Ge", 0.6802, 0.1399, 0.7889], ["Ge", 0.5656, 0.4632, 0.6125], ["O", 0.5897, 0.2332, 0.8087], ["Ge", 0.0131, 0.324, 0.5689], ["O", 0.6105, 0.9218, 0.5548], ["O", 0.6222, 0.8303, 0.7419], ["O", 0.5084, 0.3792, 0.6464], ["O", 0.9132, 0.7225, 0.7517], ["O", 0.5249, 0.8781, 0.471], ["O", 0.5977, 0.0484, 0.7636], ["O", 0.911, 0.3527, 0.6026], ["O", 0.0131, 0.8905, 0.6992], ["Ge", 0.0236, 0.6258, 0.6126], ["O", 0.1239, 0.7271, 0.7195], ["Ge", 0.8595, 0.974, 0.9355], ["O", 0.8916, 0.6219, 0.5047], ["Ge", 0.689, 0.0363, 0.5662], ["O", 0.0966, 0.722, 0.4671], ["Ge", 0.1014, 0.797, 0.6754], ["O", 0.8384, 0.3047, 0.9832], ["O", 0.3844, 0.8131, 0.7295], ["Ge", 0.1645, 0.8639, 0.8118], ["O", 0.8325, 0.6626, 0.8725], ["Ge", 0.8314, 0.1275, 0.7211], ["Ge", 0.6134, 0.7608, 0.9034], ["O", 0.3547, 0.8887, 0.9655], ["O", 0.2369, 0.825, 0.6627], ["O", 0.0983, 0.5499, 0.8061], ["O", 0.4167, 0.2064, 0.6973], ["O", 0.9157, 0.8636, 0.4475], ["O", 0.3113, 0.5562, 0.7714], ["O", 0.0216, 0.7477, 0.6383], ["Ge", 0.2934, 0.5813, 0.8976], ["Ge", 0.0948, 0.3356, 0.8575], ["Ge", 0.8195, 0.7345, 0.5245], ["O", 0.9721, 0.1373, 0.7244], ["O", 0.2761, 0.2385, 0.9263], ["O", 0.416, 0.0544, 0.9165], ["Ge", 0.575, 0.3747, 0.8139], ["O", 0.1263, 0.6462, 0.5782], ["Ge", 0.4717, 0.3989, 0.5254], ["O", 0.8751, 0.1141, 0.95], ["Ge", 0.4057, 0.9132, 0.9198], ["O", 0.7562, 0.238, 0.4995], ["Ge", 0.2572, 0.5887, 0.5807], ["Ge", 0.8259, 0.4637, 0.5906], ["O", 0.5309, 0.7106, 0.5291], ["O", 0.5389, 0.5921, 0.63], ["O", 0.1412, 0.1076, 0.4419], ["O", 0.7629, 0.5468, 0.9406], ["O", 0.3635, 0.7049, 0.478], ["O", 0.2132, 0.3645, 0.8302], ["O", 0.7469, 0.0823, 0.8277], ["O", 0.7297, 0.7786, 0.49], ["O", 0.74, 0.7298, 0.5658], ["Ge", 0.321, 0.3641, 0.9433], ["O", 0.4694, 0.8236, 0.8038], ["O", 0.0608, 0.8939, 0.7795], ["Ge", 0.4421, 0.1276, 0.8742], ["O", 0.7706, 0.9761, 0.8962], ["O", 0.3367, 0.2307, 0.773], ["Ge", 0.3394, 0.208, 0.5059], ["O", 0.1487, 0.6489, 0.9919], ["O", 0.5255, 0.4655, 0.5643], ["O", 0.1122, 0.8571, 0.8576], ["O", 0.2412, 0.1059, 0.5154], ["O", 0.8138, 0.0404, 0.5413], ["O", 0.0507, 0.2775, 0.9457], ["O", 0.3025, 0.9386, 0.4588], ["O", 0.4353, 0.3899, 0.8219], ["Ge", 0.8282, 0.9869, 0.8498], ["O", 0.9473, 0.56, 0.6893], ["O", 0.7632, 0.1638, 0.6789], ["O", 0.4895, 0.0248, 0.8431], ["O", 0.8349, 0.9108, 0.9785], ["O", 0.2046, 0.4397, 0.9608], ["O", 0.181, 0.3697, 0.6669], ["O", 0.3393, 0.675, 0.9377], ["Ge", 0.6034, 0.1891, 0.5021], ["O", 0.4581, 0.1292, 0.4957], ["O", 0.5845, 0.6591, 0.4493], ["O", 0.7297, 0.6505, 0.8037], ["O", 0.9389, 0.4373, 0.4678], ["O", 0.2937, 0.4723, 0.6058], ["O", 0.0917, 0.2081, 0.8779], ["O", 0.9812, 0.92, 0.9197], ["O", 0.9814, 0.4861, 0.9694], ["O", 0.349, 0.6927, 0.592], ["O", 0.7946, 0.4482, 0.5418], ["Ge", 0.6124, 0.5469, 0.9402], ["O", 0.6133, 0.1485, 0.5499], ["O", 0.3592, 0.4563, 0.9071], ["O", 0.4029, 0.3564, 0.9822], ["O", 0.5282, 0.8402, 0.9323], ["O", 0.9389, 0.8171, 0.5275], ["O", 0.6394, 0.8, 0.8576], ["O", 0.1601, 0.6286, 0.9092], ["O", 0.0229, 0.4434, 0.5409], ["O", 0.3312, 0.2494, 0.6232], ["O", 0.8339, 0.8596, 0.8262], ["Ge", 0.8658, 0.1513, 0.5156], ["O", 0.435, 0.4921, 0.4867], ["O", 0.7439, 0.2586, 0.9094], ["O", 0.4557, 0.7842, 0.6551], ["O", 0.2227, 0.7418, 0.7989], ["O", 0.5279, 0.6405, 0.7596], ["O", 0.1346, 0.5052, 0.7223], ["Ge", 0.4786, 0.7116, 0.6133], ["O", 0.2743, 0.9581, 0.812], ["O", 0.0833, 0.3222, 0.766], ["O", 0.3234, 0.6159, 0.6901], ["Ge", 0.3998, 0.9167, 0.8314], ["O", 0.6294, 0.1189, 0.4581], ["Ge", 0.6586, 0.5864, 0.7669], ["O", 0.3042, 0.2914, 0.4685], ["Ge", 0.6566, 0.9623, 0.7293], ["Ge", 0.8323, 0.6697, 0.9219], ["Ge", 0.0585, 0.2521, 0.7233], ["O", 0.0772, 0.5118, 0.6347], ["Ge", 0.0069, 0.8243, 0.4842], ["O", 0.3338, 0.1869, 0.8506], ["Ge", 0.4959, 0.7794, 0.7579], ["O", 0.278, 0.5405, 0.5346], ["O", 0.6579, 0.1459, 0.9792], ["Ge", 0.0215, 0.8106, 0.7416], ["O", 0.9026, 0.1164, 0.4693], ["O", 0.7284, 0.7649, 0.9326], ["Ge", 0.3095, 0.5709, 0.4889], ["O", 0.7731, 0.2039, 0.7585], ["O", 0.7427, 0.5894, 0.7274], ["O", 0.3741, 0.3034, 0.5412], ["O", 0.3475, 0.4022, 0.719], ["O", 0.9509, 0.6984, 0.9439], ["O", 0.1266, 0.109, 0.9715]]}, "definitions": "The barrier for holes is the channel's valence edge less the insulator's, and that for electrons is the insulator's conduction edge less the channel's. By our own rule, the glass's valence edge passes over one filled level for every 20 anions, which in oxides usually puts it 0.2 to 0.7 eV under the highest, and with nitrogen can put it further. Its conduction edge passes over up to as many empty levels that are spread over fewer than ten atoms.", "run_times": ["r²SCAN and HSE06 on the channel's crystal in our DFT code (8 atoms): 52 s on 16 vCPUs (AMD EPYC).", "melt, quench and vibrations of the glass with PET-MAD, 6 runs (114 atoms): 2,234 to 2,953 s each on 4 vCPUs (AMD EPYC).", "r²SCAN relaxation of the glass in our DFT code, 6 runs (114 atoms): 148 to 634 s each on 16 vCPUs (AMD EPYC, Intel Xeon).", "levels of the glass in our DFT code, once with HSE06 and twice with dielectric-dependent PBE0, 6 runs (114 atoms): 408 to 4,064 s each on 16 vCPUs (AMD EPYC, Intel Xeon).", "melt and quench of the insulator on the channel with PET-MAD, 10 runs (271 atoms): 873 to 1,873 s each on 16 vCPUs (AMD EPYC, Intel Xeon).", "r²SCAN relaxation of the stack in our DFT code, 10 runs (271 atoms): 337 to 952 s each on 16 vCPUs (AMD EPYC, Intel Xeon)."]}